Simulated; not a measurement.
{"formula": "La2Pd6P", "space_group": "R-3m", "property": "optical response and colour of a metal", "method": {"name": "r²SCAN", "program": "dft", "known_error": "In our tests on 21 metals, its reflectance near 633 nm missed the measured one by 4 percentage points in the median, but by 19 to 28 in copper, TiN and AuAl₂, and in an earlier test by 38 in VN."}, "notes": ["The spectrum is that of independent particles, without local fields or spin–orbit coupling. The free electrons' damping isn't calculated, but taken as 0.1 eV. The transitions between bands are smeared by 0.1 eV, and their lifetimes, which would smooth peaks and dips, are left out.", "A reflectance is a flat surface's at normal incidence, and the colour is that of its mirror reflection in daylight. They and ε are means over polarisations. The film is free-standing and has that mean ε, and the sunlight is AM1.5G. The sphere is far smaller than the wavelength, and a value for a range is a mean over photon energy.", "r²SCAN misplaces the f levels of La, so the transitions from or to them are unreliable.", "The lowest plasmon is taken as the first energy at which ε₁ rises through zero with an ε₂ under 2, or under 5 if that zero is sharp. The strongest peak of energy loss can lie far higher. Over 8 eV ε₁ often grazes zero, so the plasmon can be many eV wide, and another zero could have counted. Its energy hasn't been tested against measurement."], "values": {"unscreened_plasma_energy_of_free_electrons_eV": 3.54, "least_unscreened_plasma_energy_over_polarisations_eV": 3.2, "polarisation_of_plasmon_and_onset": "along c", "lowest_plasmon_eV": 11.05, "interband_onset_eV": null, "reflectance_percent": {"450 nm": 46, "550 nm": 47, "633 nm": 46, "650 nm": 46}, "permittivity_at_633_nm": {"ε1": 5.0, "ε2": 15}, "interband_ε2": {"0.5 eV": 54, "0.75 eV": 35, "1 eV": 16, "1.25 eV": 12, "1.5 eV": 15, "2 eV": 14, "3 eV": 13, "5 eV": 8.8}, "colour_CIELAB": {"L*": 74, "a*": -2, "b*": 1, "C*": 2}, "sunlight_absorbed_by_an_opaque_piece_percent": 49, "daylight_through_a_10_nm_film_percent": 28, "width_of_hyperbolic_range_eV": 0.0, "absorption_of_a_small_sphere_in_water_um2_per_um3": {"400 to 700 nm": 15, "700 to 1350 nm": 7.4}, "mean_interband_ε2_from_800_to_2500_nm": 24}, "structure": {"cell": {"a": 5.811, "c": 17.119}, "sites": [["La", "6c", 0, 0, 0.2669], ["Pd", "18h", 0.1638, 0.8362, 0.566], ["P", "3a", 0, 0, 0]], "relaxed_in": "r²SCAN", "starting_structure": "a calculated one from the Alexandria database"}, "ground_state": {"method": "r²SCAN", "program": "dft", "energy_above_hull_meV_per_atom": 28, "magnetic_order": "none"}, "notes_on_the_results": {"notes": ["The free electrons' plasma energy is 3.54 eV (3.2 across c and 4.1 along c). The plasmon is given for light polarised along c, where the crystal conducts best. That polarisation's ε₁ first rises through zero at 1.39 eV, but with an ε₂ of 12 that is too damped to count as a plasmon. The lowest zero that is sharp, or has little loss, is the plasmon at 11.05 eV.", "Up to 8 eV, the mean ε₂ of the transitions between bands has a local peak of 17 at 1.7 eV. For light polarised along c, the ε₂ of the transitions between bands is already over 1 at 0.3 eV, the lowest energy that is looked at, so no onset is given. A clear window, in which it stays under 1 just above the plasmon, is looked for only where the plasmon lies under 5 eV.", "At 633 nm, by axis, ε is 8.5 + 14i across c and −1.9 + 16i along c. Depending on the polarisation, it reflects 42% across c and 52% along c, a contrast of 10 points.", "Between 0.5 and 5 eV, a small sphere of it in water absorbs with its most prominent peak at 1.27 eV, where its cross-section for each volume is 8.8 μm² per μm³ and ε is −5.0 + 11i for the polarisation that absorbs most. By 5 eV that cross-section has risen further, to 58. The sphere's plasmon needs ε₁ near −3.5 and a small ε₂.", "From 1.74 eV to 2.71 eV, ε₁ is negative for one polarisation and positive for another, and that is the widest of several such stretches. But to count as hyperbolic it has to be larger in size than ε₂ in both, and no such range is 0.05 eV wide. Within that stretch it comes nearest at 2.24 eV, where ε is 9.6 + 17i across c and −2.0 + 13i along c."]}, "run_times": {"this_property": ["r²SCAN single point with independent-particle optics (9 atoms, 432 k-points, 103 empty bands, k·p interpolation between the k-points): 25 min on 4 vCPUs (AMD EPYC)."]}}